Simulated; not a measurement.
{"formula": "CuSbOS", "space_group": "Pbcm", "property": "relaxed structure and formation energy", "method": {"name": "r²SCAN", "program": "dft", "known_error": "On compounds other than oxides and halides in our tests, it missed measured formation enthalpies by 0.06 eV per atom and volumes by 1.6% on average. Its competing phases and elements may have used any of our builds. Put on one zero, their energies agreed within 0.13 meV per atom in nine of ten, but about one magnetic run in fifty ended in another state."}, "notes": ["A learned potential took the relaxation's first steps, and DFT finished it. No distortion of lower symmetry was looked for, except any that an order of spins or orbitals brings, so the crystal may be unstable against one.", "The values with spin–orbit coupling rest on a further run, with no atom moved. All the others leave it out.", "The hull is built from a list of measured and predicted phases of these elements, in the same method. Most of those were relaxed by a learned potential and then loosely by DFT, which in a few left the potential's cell as it was.", "In our tests the cohesive energies of 22 transition metals missed by 0.4 eV per atom on average, and a compound carries its elements' errors in proportion.", "A label such as Sb1 counts that element's sites, in the structure's order.", "Our list of phases has no other structure of this formula, so none was compared.", "r²SCAN puts Cu's and Ag's filled d levels too high, so such a compound's gap is typically 0.6 to 1.1 eV too narrow, and can close."], "structure": {"cell": {"a": 9.348, "b": 5.618, "c": 10.54}, "sites": [["Cu", "8e", 0.0345, 0.0934, 0.1028], ["Sb", "4c", 0.3945, 0.25, 0], ["Sb", "4d", 0.3213, 0.8055, 0.25], ["O", "8e", 0.4645, 0.5642, 0.613], ["S", "4c", 0.8472, 0.25, 0], ["S", "4d", 0.1947, 0.1904, 0.25]], "relaxed_in": "r²SCAN", "before_relaxation": {"source": "a calculated one from the Open Quantum Materials Database", "space_group": "Pbcm", "cell": {"a": 9.17, "b": 5.59, "c": 10.661}, "sites": [["Cu", "8e", 0.0353, 0.0899, 0.1024], ["Sb", "4c", 0.3885, 0.25, 0], ["Sb", "4d", 0.3219, 0.8078, 0.25], ["O", "8e", 0.4688, 0.556, 0.6148], ["S", "4c", 0.8435, 0.25, 0], ["S", "4d", 0.1943, 0.2021, 0.25]]}}, "values": {"formation_energy_eV_per_atom": -0.704, "energy_above_hull_meV_per_atom": 62, "cohesive_energy_eV_per_atom": 3.76, "band_gap_eV": 0.84, "gap_is_direct": false, "least_direct_gap_eV": 0.89, "density_g_per_cm3": 5.6, "volume_Å3_per_atom": 17.3, "magnetic_order": "none", "formation_energy_with_spin_orbit_eV_per_atom": -0.695, "band_gap_with_spin_orbit_eV": 0.82, "least_direct_gap_with_spin_orbit_eV": 0.87, "dimensions_of_bonding": 3, "is_polar": false, "nearest_neighbours_Å": {"Sb–O": 2.06, "Cu–S": 2.22}, "neighbours": {"Cu": "3 S (1 at 2.22, 1 at 2.24 and 1 at 2.47 Å) and 4 Cu (1 at 2.49, 1 at 2.79 and 2 at 2.88 Å)", "Sb1": "4 O (2 at 2.06 and 2 at 2.23 Å) [SbO₄, all to one side, with angles of 74, 85, 100 and 146°]", "Sb2": "2 O at 2.10 Å (87° apart) and 3 S (1 at 2.46 and 2 at 3.09 Å) [SbO₂S trigonal pyramid; 1 more S at 3.65 Å]", "O": "3 Sb (1 at 2.06, 1 at 2.10 and 1 at 2.23 Å)", "S1": "4 Cu (2 at 2.24 and 2 at 2.47 Å) and 2 Sb at 3.09 Å", "S2": "2 Cu at 2.22 Å (88° apart) and 1 Sb at 2.46 Å"}, "shortest_distances_of_other_pairs_Å": {"Sb–Sb": 3.43, "Cu–Sb": 3.49}, "lowest_mixture_of_other_formulas": [{"formula": "Cu9Sb4S12", "space_group": "R3", "share_of_atoms": 0.521, "formation_energy_eV_per_atom": -0.347, "structure_is_by_analogy": true}, {"formula": "Sb2O3", "space_group": "Fd-3m", "share_of_atoms": 0.417, "formation_energy_eV_per_atom": -1.406, "structure_is_from": "the Materials Project"}, {"formula": "Cu", "share_of_atoms": 0.062}], "energy_above_that_mixture_meV_per_atom": 62}, "notes_on_the_results": {"notes": ["Through its 3 S, Cu shares edges with 1 Cu and 1 Sb, and corners with 5 Cu (Cu–S–Cu 75 to 127°) and 3 Sb. Through its 4 O, Sb1 shares edges with 2 Sb, and corners with 4 Sb (Sb–O–Sb 117 to 129°). Through its 2 O and 3 S, Sb2 shares edges with 2 Cu, and corners with 6 Cu and 6 Sb (Sb–O/S–Sb 117 to 129°).", "The formation energy is relative to fcc Cu, rhombohedral Sb, O₂ molecules and orthorhombic S₈.", "No moments survive from a start with parallel spins.", "The band gap is indirect, from a point near k = (0.5, 0, 0.17) to Γ. The least direct gap lies at the zone-boundary point k = (0.5, 0, 0). Here k is in the reciprocal axes of the conventional cell."]}, "run_times": {"relaxation_and_ground_state": ["The learned potential PET-MAD, first guess at the structure, which DFT may not use (32 atoms): 11 s on 4 vCPUs (Intel Xeon).", "r²SCAN single point, 3 runs (32 atoms): from 16 s (24 k-points, spin-polarised) to 17 s (72 k-points) on 16 vCPUs (AMD EPYC), summing to 50 s.", "r²SCAN single point (32 atoms, 24 k-points): 24 s on 4 vCPUs (AMD EPYC).", "r²SCAN relaxation (32 atoms, 32 k-points, 7 steps): 24 s on 16 vCPUs (AMD EPYC).", "r²SCAN single point with band energies, 2 runs (32 atoms, 54 k-points): 19 s (bands at 15 k-points) and 35 s (bands at 68 k-points) on 16 vCPUs (AMD EPYC).", "r²SCAN+SOC single point with band energies (32 atoms, 24 k-points, bands at 13 k-points): 49 s on 16 vCPUs (AMD EPYC).", "Together these used 50 vCPU-minutes."]}}